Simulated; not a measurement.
{"formula": "AgPb2Cl5", "space_group": "C2/c", "property": "electric field gradients and quadrupole couplings", "method": {"name": "r²SCAN+rVV10", "program": "dft", "known_error": "In our tests on 74 crystals, 83 quadrupole couplings of various elements lay typically 10% from the measured ones, and within 25% four times in five, though small ones can be far off."}, "notes": ["The gradients are for atoms at rest. Vzz is the tensor's principal value of largest size. A coupling is the size of eQVzz/h, for the isotope's tabulated quadrupole moment Q (Stone, IAEA, INDC(NDS)-0833, 2021). A site's number counts its element's sites in the structure's order.", "Spin–orbit coupling is left out, which can move the gradients at and beside Pb. In our tests it moved some heavy elements' by next to nothing, and Bi's in Bi₂Se₃ by over half.", "We haven't compared a gradient at Pb with measurement, so the known error doesn't cover it.", "The remaining notes are on the crystal's structure and ground state.", "r²SCAN+rVV10 puts Cu's and Ag's filled d levels too high, so such a compound's gap is typically 1 to 2 eV too narrow, and can close.", "With spin–orbit coupling a gap in r²SCAN+rVV10 is usually too narrow, so it needn't be nearer the real one than the gap without."], "caution": "Some of these results are doubtful; see the notes after them.", "structure": {"cell": {"a": 15.72, "b": 6.712, "c": 7.651, "beta": 96.13}, "sites": [["Ag", "4c", 0.25, 0.25, 0], ["Pb", "8f", 0.103, 0.2316, 0.5651], ["Cl", "4e", 0, 0.0764, 0.25], ["Cl", "8f", 0.0856, 0.3799, 0.9224], ["Cl", "8f", 0.222, 0.0881, 0.3177]], "relaxed_in": "r²SCAN+rVV10", "starting_structure": "a calculated one from the Open Quantum Materials Database"}, "values": {"sites": {"Ag": {"Vzz_1e21_V_per_m2": -2.7, "asymmetry": 0.73}, "Pb": {"Vzz_1e21_V_per_m2": 5.73, "asymmetry": 0.34}, "Cl1": {"Vzz_1e21_V_per_m2": 4.89, "asymmetry": 0.44, "Vzz_axis": "at 25° to its shortest bond (to Pb)", "isotope": "35Cl", "quadrupole_coupling_size_MHz": 9.66, "highest_NQR_line_MHz": 4.98}, "Cl2": {"Vzz_1e21_V_per_m2": 4.66, "asymmetry": 0.98, "isotope": "35Cl", "quadrupole_coupling_size_MHz": 9.2, "highest_NQR_line_MHz": 5.29}, "Cl3": {"Vzz_1e21_V_per_m2": 3.45, "asymmetry": 0.41, "Vzz_axis": "at 42° to its shortest bond (to Ag)", "isotope": "35Cl", "quadrupole_coupling_size_MHz": 6.82, "highest_NQR_line_MHz": 3.51}}}, "ground_state": {"method": "r²SCAN+rVV10", "program": "dft", "energy_above_hull_meV_per_atom": 6, "magnetic_order": "none"}, "notes_on_the_results": {"notes": ["By Löwdin's projections, Cl1's p orbital along the axis of Vzz holds 1.76 electrons, and the two across it 1.85 each on average; Cl2's p orbital along the axis of Vzz holds 1.75 electrons, and the two across it 1.87 each on average; Cl3's p orbital along the axis of Vzz holds 1.82 electrons, and the two across it 1.85 each on average. These counts move charge from anions to cations, so they compare only between sites with like neighbours, and to about 0.03 electron. In our tests an imbalance of under 0.2 electron followed the gradient poorly.", "Where the asymmetry is near 1, Vzz's sign and axis say little."]}, "run_times": {"this_property": ["r²SCAN+rVV10 single point with electric field gradients (16 atoms, 100 k-points): 9 s on 16 vCPUs (AMD EPYC).", "r²SCAN+rVV10 single point (16 atoms, 100 k-points): 12 s on 16 vCPUs (AMD EPYC).", "Together these used 5.6 vCPU-minutes."]}}